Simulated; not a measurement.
{"series": "N2O* → NO* + N* on Rh(111)", "what_changes": "the layer that covers the face", "about": "These values are gathered from the members' own records, and the series may have further members that aren't given here. A pair of members is compared in the methods that have both. The methods disagree on it if two put it in opposite orders, each by more than any stated margin, and it's otherwise too close to tell if one is within that margin. Signs are counted likewise. A percentage is null where the mean size is within the margin. Agreement between methods doesn't show that they're right.", "quantities": [{"quantity": "the top above the free molecule, in eV", "methods_and_checks": ["Plane-wave PAW DFT. rev-vdW-DF2 made the structures and vibrations, from starts that learned potentials proposed, and r²SCAN+rVV10, optB88-vdW and RPBE are single points on those structures. optB88-vdW is close kin to rev-vdW-DF2, so their agreement shows little. RPBE has no dispersion, so it binds large fragments too weakly, to the slab and to each other. A star marks what is adsorbed. Energies are electronic, with no zero-point energy unless they say so. PET-MAD ran with D3 dispersion. A covered cell keeps its whole layer, and no barrier to getting through that is counted. Against 15 barriers of small molecules on Ru, Rh, Ir and NiAl, derived from measurements (three are those of functionals that match molecular beams, one of them RPBE), the mean absolute error was 0.41 eV (46% of the mean size) in rev-vdW-DF2, 0.50 (55%) in r²SCAN+rVV10, 0.35 (39%) in optB88-vdW and 0.16 (18%) in RPBE. On average rev-vdW-DF2 put the 7 from the gas 0.56 eV (77%) too low, the 5 splittings on the surface 0.29 eV (31%) too low and the 3 recombinations 0.28 eV (22%) too high. In rev-vdW-DF2, 29 differences between them of over 0.2 eV (0.87 on average) were 58% off, and 86% had the right sign. So rev-vdW-DF2 missed our pass mark (0.2 eV and 25%, with differences under 50% off and 85% right in sign). RPBE met it. Trends between faces are barely tested. No measured case had a halogen, a precursor or a large ligand, or was on Mo or a silicide. That check is of clean faces. Among spectators only two values were checked, water's binding among O on Ru and CO's barrier to burning among O on Rh (with 0.44 of a layer, against the measured 0.5), and the mean absolute error was 0.18 eV (20% of the mean size) in rev-vdW-DF2, 0.33 (37%) in r²SCAN+rVV10, 0.18 (21%) in optB88-vdW and 0.27 (30%) in RPBE. These are too few for a pass."], "members": [{"member": "none", "rev-vdW-DF2": -0.4, "r²SCAN+rVV10": -0.63, "optB88-vdW": -0.38, "RPBE": 0.59}, {"member": "hfac*, 2 in the cell, or 1.3 a nm² (hfac is hexafluoroacetylacetonate, C5HO2F6)", "rev-vdW-DF2": -0.31, "r²SCAN+rVV10": -0.52, "optB88-vdW": -0.3, "RPBE": 0.79}, {"member": "(Cp)*, 3 in the cell, or 1.9 a nm² (Cp is cyclopentadienyl, C5H5)", "rev-vdW-DF2": -0.42, "r²SCAN+rVV10": -0.52, "optB88-vdW": -0.45, "RPBE": 0.41}, {"member": "(EtCp)*, 3 in the cell, or 1.9 a nm² (EtCp is ethylcyclopentadienyl, C7H9)", "rev-vdW-DF2": -0.38, "r²SCAN+rVV10": -0.46, "optB88-vdW": -0.41, "RPBE": 0.44}, {"member": "(MeCp)*, 3 in the cell, or 1.9 a nm² (MeCp is methylcyclopentadienyl, C6H7)", "rev-vdW-DF2": -0.5, "r²SCAN+rVV10": -0.69, "optB88-vdW": -0.5, "RPBE": 0.72}, {"member": "acac*, 3 in the cell, or 1.9 a nm² (acac is acetylacetonate, C5H7O2)", "rev-vdW-DF2": -0.38, "r²SCAN+rVV10": -0.57, "optB88-vdW": -0.39, "RPBE": 0.75}, {"member": "Me-amd*, 4 in the cell, or 2.5 a nm² (Me-amd is N,N'-dimethylacetamidinate, C4H9N2)", "rev-vdW-DF2": -0.67, "r²SCAN+rVV10": -0.88, "optB88-vdW": -0.69, "RPBE": 0.56}, {"member": "CH2CHCH2*, 3 in the cell, or 3.0 a nm²", "rev-vdW-DF2": -0.51, "r²SCAN+rVV10": -0.75, "optB88-vdW": -0.51, "RPBE": 0.8}, {"member": "PF3*, 3 in the cell, or 3.0 a nm²", "note": "The saddle's mode hardly changes the reacting N–N distance, so it's mainly another motion, such as a turn, a slide or an approach to the slab.", "rev-vdW-DF2": -0.36, "r²SCAN+rVV10": -0.43, "optB88-vdW": -0.39, "RPBE": 0.42}, {"member": "Cl*, 6 in the cell, or 6.0 a nm²", "note": "Its own record lists doubts.", "rev-vdW-DF2": 0.13, "r²SCAN+rVV10": 0.08, "optB88-vdW": 0.09, "RPBE": 0.93}, {"member": "CO*, 10 in the cell, or 9.9 a nm²", "note": "The N–N distance is already 2.06 Å in the minimum before this saddle, which is past what counts as a bond. Its own record lists doubts.", "r²SCAN+rVV10": 0.12, "optB88-vdW": 0.19}, {"member": "O*, 10 in the cell, or 9.9 a nm²", "note": "The saddle's mode hardly changes the reacting N–N distance, so it's mainly another motion, such as a turn, a slide or an approach to the slab. Its own record lists doubts. ", "r²SCAN+rVV10": 1.24, "optB88-vdW": 1.23, "RPBE": 1.95}]}]}